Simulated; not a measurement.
{"formula": "HfVO4", "space_group": "C2/m", "property": "surface energy and band edges", "of": {"face": "(1 1 0)", "termination": "O, with O at 0.30 Å and V at 0.56 Å beneath it as cut"}, "method": {"name": "r²SCAN+U (U = 1 eV on V) on a slab, with HSE06 for the band edges that are marked so", "program": "dft", "known_error": "Magnets with a gap are untested, and on ten faces of other crystals ionisation energies were on average 0.8 eV too low in r²SCAN and 0.4 eV off in HSE06, and up to 1.7 and 1.1 too low. No slab in those tests had a U."}, "notes": ["The slab was started in the crystal's magnetic order, and no other was tried at the face.", "The band edges are the crystal's own, and leave out the face's states in the gap.", "The moments are sizes, for each element's outermost atoms, however deep those lie. Each is within a sphere whose radius is about 0.4 of its atom's shortest bond, so a change in that bond at the face changes the value by that alone.", "The cut breaks 4.7 Hf–O (2.02 Å) and 4.7 V–O (2.01 Å) bonds per nm², for the two new faces together.", "The slab is bare and stoichiometric. A learned potential (PET-OMat) chose its cut and starting positions, from which r²SCAN+U relaxed it, with its middle held. A reconstruction may have been missed.", "The values leave out spin–orbit coupling.", "The remaining notes are on the crystal's structure and ground state.", "r²SCAN+U can choose the wrong magnetic order, or give one to a crystal that really has none.", "A U can give moments to a compound with one d electron that really has none, as it does the metal SrVO₃, and VO₂, whose ions really pair."], "caution": "Some of these results are doubtful; see the notes after them.", "structure": {"cell": {"a": 12.716, "b": 3.86, "c": 6.651, "beta": 107.37}, "sites": [["Hf", "4i", 0.105, 0, 0.2097], ["V", "4i", 0.1952, 0, 0.7931], ["O", "4i", 0.0605, 0, 0.8788], ["O", "4i", 0.1287, 0, 0.5346], ["O", "4i", 0.265, 0, 0.1409], ["O", "4i", 0.3465, 0, 0.7681]], "relaxed_in": "r²SCAN+U (U = 1 eV on V)", "starting_structure": "a calculated one from the Alexandria database", "slab": {"atoms": 60, "thickness_A": 18.4, "surface_cell": {"a": 6.65, "b": 6.64, "gamma": 106.6}}}, "values": {"surface_energy_J_per_m2": 0.97, "ionisation_energy_eV": 5.79, "electron_affinity_eV": 4.35, "ionisation_energy_hse06_eV": 6.88, "electron_affinity_hse06_eV": 3.84, "gap_at_face_eV": 1.2, "filled_surface_states_above_valence_top_eV": 0.24, "tensile_surface_stress_averaged_over_directions_N_per_m": 2.1, "outer_atoms_move_out_from_slab_middle_A": {"O": 0.04}, "moment_within_spheres_of_topmost_atoms_μB": {"V": 0.73}, "their_moment_within_spheres_in_the_crystal_μB": {"V": 0.74}}, "ground_state": {"method": "r²SCAN+U", "program": "dft", "energy_above_hull_meV_per_atom": 48, "magnetic_order": "ferromagnetic", "kind_of_order_is_decided_in_this_method": false}, "notes_on_the_results": {"notes": ["In HSE06 the crystal and the slab may have their open shells in different states, so its band edges are less sure.", "In the slab's middle, the orbitals that have a U started from the crystal's own filling. Near its faces they went on from a thinner slab's, which had started from that too. The free atoms were slightly shaken. Some or all of the outer V ions ended in another filling than the crystal's. The outer ions' other fillings weren't searched, and one may lie lower.", "The remaining notes are on the crystal's structure and ground state.", "The magnetic order is undecided, since the lowest states are too close to rank with confidence.", "The gap depends on the order: in r²SCAN+U and on the same k-points, another state, with opposed spins and no net moment, has a gap that is 0.19 eV wider."]}, "run_times": {"this_property": ["The learned potential PET-OMat, first guess at the structure, which DFT may not use (12 atoms): 13 s on 4 vCPUs (AMD EPYC).", "The learned potential PET-OMat, screening and relaxations of candidate slabs, 3 runs (at most 96 atoms): from 47 s (1 face) to 4.3 min (13 faces) on 16 vCPUs (Intel Xeon), summing to 6.0 min.", "r²SCAN+U relaxation in a fixed cell, 12 runs (spin-polarised): from 25 s (12 atoms, 104 k-points, 7 steps) to 5.4 min (108 atoms, 6 k-points, cell with vacuum, 7 steps) on 16 vCPUs, summing to 21 min.", "r²SCAN+U single point, 4 runs (spin-polarised): from 20 s (24 atoms, 8 k-points, cell with vacuum) to 29 s (12 atoms, 112 k-points) on 4 vCPUs (AMD EPYC), summing to 99 s.", "r²SCAN+U single point, 14 runs (spin-polarised): from 13 s (12 atoms, 104 k-points) to 2.5 min (108 atoms, 8 k-points, cell with vacuum) on 16 vCPUs (AMD EPYC), summing to 12 min.", "r²SCAN+U single point with band energies, 4 runs (spin-polarised, cell with vacuum): from 2.0 min (36 atoms, 24 k-points, bands at 35 k-points) to 5.5 min (108 atoms, 8 k-points, bands at 17 k-points) on 16 vCPUs (AMD EPYC), summing to 13 min.", "r²SCAN+U single point with band energies (12 atoms, 72 k-points, bands at 1 k-point, spin-polarised): 17 s on 4 vCPUs (AMD EPYC).", "HSE06 single point with band energies (12 atoms, 72 k-points, bands at 3 k-points, spin-polarised): 80 s on 16 vCPUs (Intel Xeon).", "HSE06 single point, 3 runs (spin-polarised, cell with vacuum): from 14 min (24 atoms, 8 k-points) to 36 min (24 atoms, 15 k-points) on 16 vCPUs (AMD EPYC), summing to 71 min.", "HSE06 single point (72 atoms, 2 k-points, spin-polarised, cell with vacuum): 27 min on 32 vCPUs (AMD EPYC).", "Together these used 47 vCPU-hours.", "These runs were for 4 cuts of its faces together."]}}